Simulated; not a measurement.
{"formula": "Y2Mn4Al3C3", "space_group": "C2/c", "property": "plasma frequency and Fermi velocity", "method": {"name": "r²SCAN", "program": "The DFT code and BoltzTraP2 26.3.1", "known_error": "In our tests on 28 metals, its plasma frequencies missed the measured ones by 13% in the median and were mostly too high, most of all in the magnets Fe and FeSn, at 1.7 and 2.6 times the measured."}, "notes": ["BoltzTraP2 interpolated the bands from 1357 irreducible k-points. The sums over the Fermi surface are at 300 K, without spin–orbit coupling. The plasma frequency is Drude's, unscreened. All electrons are taken to have one mean free path λ, which isn't calculated. Correlations that make electrons heavier are left out.", "These are the figures of the magnetic order that is given, and can change much with that order.", "The remaining notes are on the crystal's structure and ground state.", "r²SCAN can give a metal moments that are too large, or that the real one lacks, and can choose the wrong order."], "structure": {"cell": {"a": 9.346, "b": 5.361, "c": 13.644, "beta": 102.97}, "sites": [["Y", "8f", 0.0406, 0.0795, 0.8828], ["Mn", "8f", 0.1093, 0.4067, 0.0743], ["Mn", "8f", 0.2305, 0.4238, 0.4261], ["Al", "4e", 0, 0.4237, 0.25], ["Al", "8f", 0.2478, 0.165, 0.25], ["C", "4c", 0.25, 0.25, 0], ["C", "8f", 0.0924, 0.2777, 0.4996]], "relaxed_in": "r²SCAN", "starting_structure": "a calculated one from the Open Quantum Materials Database"}, "values": {"plasma_frequency_eV": 1.89, "rms_fermi_velocity_1e5_m_per_s": 2.02, "resistivity_times_mean_free_path_1e-16_ohm_m2": 30.7, "lowest_plasma_frequency_eV": 1.77, "highest_plasma_frequency_eV": 2.08, "resistivity_times_mean_free_path_along_best_axis_1e-16_ohm_m2": 27.7, "resistivity_times_mean_free_path_along_worst_axis_1e-16_ohm_m2": 33.4}, "ground_state": {"method": "r²SCAN", "program": "dft", "energy_above_hull_meV_per_atom": 17, "magnetic_order": "antiferromagnetic"}, "notes_on_the_results": {"notes": ["The plasma frequency is 2.08 eV at 14° from c, 1.81 at 14° from the normal to the bc plane and 1.77 along b, with a root mean square of 1.89. On their own k-mesh, these sums have 0.47 states per eV and atom at the Fermi level.", "The resistivity times λ is 27.7 × 10⁻¹⁶ Ω m² at 7° from [10−1], 31.5 along b and 33.4 at 23° from the normal to the bc plane, with a harmonic mean of 30.7."]}, "run_times": {"this_property": ["r²SCAN single point with band energies, 10 runs (24 atoms, 288 k-points, spin-polarised): from 84 s (bands at 70 k-points) to 3.7 min (bands at 452 k-points) on 16 vCPUs (AMD EPYC), summing to 29 min.", "BoltzTraP2, band interpolation and Boltzmann transport, 4 runs (24 atoms, 16 bands): from 4 s (70 irreducible k-points) to 13 s (1,357 irreducible k-points) on 4 vCPUs (AMD EPYC), summing to 26 s.", "Together these used 7.8 vCPU-hours."]}}